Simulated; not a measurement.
{"formula": "CrSb2", "space_group": "Pnnm", "property": "relaxed structure and ground state", "method": {"name": "revPBE+D3", "program": "dft", "in_general": "The crystal is relaxed with density functional theory in a plane-wave PAW code, using revPBE+D3, with spin. That is revPBE, a GGA functional, with the D3(BJ) correction for dispersion forces. DFT starts from a learned potential's guess (PET-MAD or PET-OMat) where that lies near the starting structure, and from the starting structure too where the guess goes far. A few collinear magnetic orders are tried wherever a moment survives, and the relaxation keeps the starting symmetry unless such an order lowers it. All this is at 0 K, for perfectly ordered crystals, without zero-point energy, spin–orbit coupling or a Hubbard U."}, "caution": "Some of these results are doubtful; see the notes after them.", "values": {"volume_Å3_per_atom": 21.93, "density_g_per_cm3": 7.46, "formation_energy_eV_per_atom": -0.152, "band_gap_eV": 0.05, "least_direct_gap_eV": 0.27, "magnetic_order": "antiferromagnetic", "net_spin_moment_μB_per_formula_unit": 0.0, "largest_atomic_spin_moment_μB": 2.49}, "structure": {"cell": {"a": 5.928, "b": 6.786, "c": 3.271}, "sites": [["Cr", "2a", 0, 0, 0], ["Sb", "4g", 0.1807, 0.3621, 0]], "relaxed_in": "revPBE+D3", "starting_structure": "a measured one from the Crystallography Open Database", "before_relaxation": {"space_group": "Pnnm", "cell": {"a": 6.027, "b": 6.874, "c": 3.272}, "sites": [["Cr", "2a", 0, 0, 0], ["Sb", "4g", 0.1764, 0.3638, 0]]}}, "measured": ["Measured at an unlisted temperature: a = 6.027 Å, b = 6.874 Å and c = 3.272 Å (Acta Chemica Scandinavica A 33, 469, 1979; COD 9012573). The relaxed volume is 2.9% smaller. In the measured cell, the relaxed fractional coordinates put every atom within 0.03 Å of its measured place."], "notes_on_the_results": {"notes": ["Relaxed CrSb₂: space group Pnnm, 6 atoms in the primitive cell, 21.93 Å³ per atom, 7.46 g/cm³", "Neighbours: Cr has 6 Sb (4 at 2.67 and 2 at 2.68 Å) and 2 Cr at 3.27 Å. Sb has 3 Cr (2 at 2.67 and 1 at 2.68 Å) and 1 Sb at 2.84 Å.", "Formation energy: −0.152 eV per atom, from antiferromagnetic bcc Cr (space group Im-3m) and rhombohedral Sb (space group R-3m).", "D3's coefficients for Cr aren't steady in this crystal. As its lengths go from 85% to 102%, their change moves D3's energy by 284 meV per atom, by the program s-dftd3. In our tests of HSE06+D3, crystals in which it moved by over 8 meV per atom typically came out 2% larger in volume than in r²SCAN+rVV10, and others 3% smaller. So this cell and its energy may be false.", "Magnetism: antiferromagnetic, with no net moment. Spins are opposed in all of the Cr–Cr pairs at 3.27 Å. The spins form alternating (011) layers, 2.9 Å apart. The moments within atomic spheres, whose radii are about 0.4 of each atom's shortest bond and so grow with it, are Cr ±2.49, Sb ±0.04 μB.", "This is the lowest state found from 21 collinear starts. On the structure relaxed from parallel spins, rougher runs with fewer k-points give the states these energies in meV per Cr, by the share of Cr–Cr pairs that are opposed: this order (all at 3.29 Å, none at 5.88 Å and all at 6.74 Å), −162; all at 3.29 Å, half at 5.88 Å and half at 6.74 Å, −159; all at 3.29 Å, none at 5.88 Å and 5/6 at 6.74 Å, −159; all at 3.29 Å, all at 5.88 Å and none at 6.74 Å, −158; parallel (2.0 μB on Cr), 0. With each relaxed and with the full k-points, this state lies 169 meV per Cr below parallel spins. The list leaves out further states, from −157 up.", "This order strains the crystal by up to 0.7% and shifts atoms by up to 0.01 Å, which is averaged out in the structure above.", "Band gap (revPBE+D3): 0.05 eV, indirect. The least direct gap is 0.27 eV. That is in the zone of the magnetic cell, which is twice as large as the crystal's primitive cell and folds its bands."], "on_the_method": {"caveats": ["D3's coefficients for Cr aren't steady in this crystal. As its lengths go from 85% to 102%, their change moves D3's energy by 284 meV per atom, by the program s-dftd3. In our tests of HSE06+D3, crystals in which it moved by over 8 meV per atom typically came out 2% larger in volume than in r²SCAN+rVV10, and others 3% smaller. So this cell and its energy may be false.", "D3's coefficients change steeply with this crystal's size, which may have given it a false cell, energy, modulus or magnetic order."]}}, "run_times": {"this_calculation": ["revPBE+D3 single point, 29 runs: from 3 s (6 atoms, 270 k-points, light settings) to 3.8 min (12 atoms, 128 k-points, spin-polarised, light settings) on 4 vCPUs, summing to 19 min.", "revPBE+D3 single point, 5 runs (24 atoms, spin-polarised, light settings): from 17 s to 41 s (both of those: 96 k-points) on 16 vCPUs, summing to 2.8 min.", "revPBE+D3 relaxation, 5 runs (spin-polarised): from 27 s (6 atoms, 288 k-points, 11 steps) to 72 s (6 atoms, 270 k-points, 21 steps) on 16 vCPUs (AMD EPYC), summing to 4.3 min.", "revPBE+D3 single point with band energies, 3 runs (12 atoms, 150 k-points, spin-polarised): from 11 s to 25 s (both of those: bands at 37 k-points) on 16 vCPUs, summing to 58 s.", "s-dftd3, D3 dispersion energies at several volumes (6 atoms): 1 s on 4 vCPUs (Intel Xeon).", "Together these used 3.4 vCPU-hours."]}}